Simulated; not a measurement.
{"formula": "Pb7O4(BO3)Br3", "space_group": "C2/c", "property": "relaxed structure and ground state", "method": {"name": "r²SCAN0", "program": "dft", "in_general": "The crystal is relaxed with density functional theory in a plane-wave PAW code, using r²SCAN0, a hybrid of r²SCAN with a quarter of exact exchange, with spin. DFT starts from a learned potential's guess (PET-MAD or PET-OMat) where that lies near the starting structure, and from the starting structure too where the guess goes far. A few collinear magnetic orders are tried wherever a moment survives, and the relaxation keeps the starting symmetry unless such an order lowers it. All this is at 0 K, for perfectly ordered crystals, without zero-point energy, spin–orbit coupling, a Hubbard U or long-range dispersion forces. Here r²SCAN relaxes each crystal first and searches its magnetic orders. r²SCAN0 then relaxes it again on a coarser k-mesh, and its energy is corrected to the usual mesh by the change that r²SCAN shows between the two. In HSE06, where we tested it, that leaves an error of about 2 meV per atom in an insulator, and up to 20 in a metal. Where both functionals give a crystal no moments and a gap of over 0.15 eV, and r²SCAN shows that the coarser mesh displaces its structure, that is corrected in the same way.", "caveats": ["Here k is in the reciprocal axes of the conventional cell. r²SCAN0 is meant for wide gaps. In our tests, those that it put under 5 eV were 0.8 eV too wide on average.", "Spin–orbit coupling, which is left out, may narrow this gap. In our tests on 186 insulators with lead, pooled over methods from PBE and r²SCAN to hybrids and G₀W₀, it took 0.3 eV off the gap in the median, and up to 1.4."]}, "structure": {"cell": {"a": 16.459, "b": 8.879, "c": 21.498, "beta": 98.83}, "sites": [["Pb", "8f", 0.0314, 0.1524, 0.948], ["Pb", "8f", 0.0395, 0.239, 0.1133], ["Pb", "8f", 0.1102, 0.4606, 0.515], ["Pb", "8f", 0.1151, 0.3691, 0.6813], ["Pb", "8f", 0.1423, 0.2303, 0.2833], ["Pb", "8f", 0.1877, 0.0658, 0.5775], ["Pb", "8f", 0.2318, 0.1682, 0.8538], ["B", "8f", 0.2169, 0.0055, 0.7142], ["O", "8f", 0.0158, 0.3466, 0.0186], ["O", "8f", 0.0651, 0.0443, 0.0494], ["O", "8f", 0.1017, 0.2616, 0.5891], ["O", "8f", 0.1429, 0.4213, 0.1236], ["O", "8f", 0.1899, 0.1033, 0.1708], ["O", "8f", 0.2273, 0.031, 0.2772], ["O", "8f", 0.2327, 0.1484, 0.6955], ["Br", "4c", 0.25, 0.25, 0], ["Br", "4e", 0, 0.9591, 0.25], ["Br", "8f", 0.0728, 0.4633, 0.8507], ["Br", "8f", 0.1699, 0.1386, 0.4145]], "relaxed_in": "r²SCAN0", "starting_structure": "a measured one from the Crystallography Open Database", "before_relaxation": {"space_group": "C2/c", "cell": {"a": 16.197, "b": 8.928, "c": 21.278, "beta": 97.88}, "sites": [["Pb", "8f", 0.0327, 0.1523, 0.9465], ["Pb", "8f", 0.0384, 0.2387, 0.1143], ["Pb", "8f", 0.1122, 0.4602, 0.5144], ["Pb", "8f", 0.1144, 0.3654, 0.6833], ["Pb", "8f", 0.1393, 0.2347, 0.2827], ["Pb", "8f", 0.1901, 0.0647, 0.5756], ["Pb", "8f", 0.2295, 0.1655, 0.8533], ["B", "8f", 0.2165, 0.0036, 0.716], ["O", "8f", 0.0158, 0.3455, 0.0181], ["O", "8f", 0.066, 0.0442, 0.0491], ["O", "8f", 0.1024, 0.2611, 0.5892], ["O", "8f", 0.1428, 0.4212, 0.1253], ["O", "8f", 0.1899, 0.1037, 0.1706], ["O", "8f", 0.2286, 0.0388, 0.279], ["O", "8f", 0.2336, 0.1463, 0.6986], ["Br", "4c", 0.25, 0.25, 0], ["Br", "4e", 0, 0.9516, 0.25], ["Br", "8f", 0.0765, 0.4611, 0.8505], ["Br", "8f", 0.1693, 0.1418, 0.417]]}}, "values": {"volume_Å3_per_atom": 21.56, "density_g_per_cm3": 7.76, "formation_energy_eV_per_atom": -1.446, "band_gap_eV": 3.85, "least_direct_gap_eV": 3.9, "magnetic_order": "none"}, "measured": ["Measured at an unlisted temperature: a = 16.197 Å, b = 8.928 Å, c = 21.278 Å and β = 97.88° (Dong et al., Inorganic Chemistry, 2013; COD 4336254). The relaxed volume is 1.9% larger. In the measured cell, the relaxed fractional coordinates put every atom within 0.09 Å of its measured place."], "notes_on_the_results": {"notes": ["Relaxed Pb₇O₄(BO₃)Br₃: space group C2/c, 72 atoms in the primitive cell, 21.56 Å³ per atom, 7.76 g/cm³", "Neighbours: Pb1 has 4 O (1 at 2.34, 2 at 2.37 and 1 at 2.42 Å), 3 Br (2 at 3.59 and 1 at 3.70 Å) and 2 Pb at 3.62 and 3.64 Å [1 more Br at 4.32 Å]. Pb2 has 4 O (3 at 2.23 to 2.33 and 1 at 2.86 Å), 3 Br (1 at 3.38, 1 at 3.52 and 1 at 3.98 Å) and 9 Pb at 3.62 to 3.99 Å [1 more Br at 4.53 Å]. Pb3 has 4 O (2 at 2.32, 1 at 2.40 and 1 at 2.54 Å) and 2 Br at 3.50 and 3.55 Å [2 more Br at 3.80 to 3.81 Å]. Pb4 has 4 O (2 at 2.18 to 2.32 and 2 at 2.74 to 2.76 Å, the nearest two 82° apart), 3 Br (1 at 3.18, 1 at 3.89 and 1 at 3.90 Å) and 5 Pb at 3.65 to 3.90 Å [1 more Br at 4.36 Å]. Pb5 has 3 O (1 at 2.27, 1 at 2.30 and 1 at 2.88 Å, the nearest two 81° apart) and 3 Br (1 at 2.90 and 2 at 3.36 Å). Pb6 has 4 O at 2.24 to 2.64 Å and 3 Br (1 at 3.49, 1 at 3.51 and 1 at 3.53 Å) [1 more Br at 4.11 Å]. Pb7 has 3 O (1 at 2.19, 1 at 2.41 and 1 at 2.50 Å) and 3 Br (1 at 3.20, 1 at 3.25 and 1 at 3.70 Å) [1 more O at 3.41 Å]. B has 3 O (2 at 1.37 and 1 at 1.38 Å). O1, O2 and O3 have 4 Pb at 2.18 to 2.42 Å. O4 has 4 Pb at 2.19 to 2.54 Å. O5 has 1 B at 1.37 Å and 4 Pb (2 at 2.50, 1 at 2.86 and 1 at 2.88 Å). O6 has 1 B at 1.38 Å and 3 Pb (1 at 2.27, 1 at 2.41 and 1 at 2.76 Å). O7 has 1 B at 1.37 Å and 3 Pb (1 at 2.30, 1 at 2.64 and 1 at 2.74 Å). Br1 has 8 Pb at 3.20 to 3.70 Å. Br2 has 6 Pb (2 at 3.36, 2 at 3.89 and 2 at 3.98 Å, the nearest two 88° apart). Br3 has 6 Pb at 3.18 to 3.70 Å. Br4 has 6 Pb (1 at 2.90 and 5 at 3.25 to 3.59 Å). The shortest Pb–B distance is 2.94 Å.", "Formation energy: −1.446 eV per atom, from fcc Pb (space group Fm-3m), α-rhombohedral B (space group R-3m), O₂ molecules and solid Br₂ (space group Cmce).", "Magnetism: no moments.", "r²SCAN had relaxed the crystal to 21.82 Å³ per atom.", "Band gap (r²SCAN0): 3.85 eV, indirect, from a point near k = (0.13, 0.4, 0) to Γ. At their nearest, the two edges' k-points lie 0.29 Å⁻¹ apart. The least direct gap is 3.90 eV, at Γ. Spin–orbit coupling, which is left out, may narrow this gap. In our tests on 186 insulators with lead, pooled over methods from PBE and r²SCAN to hybrids and G₀W₀, it took 0.3 eV off the gap in the median, and up to 1.4. On this structure r²SCAN's gap is 2.37 eV, and its least direct gap is 2.42 eV. Here k is in the reciprocal axes of the conventional cell. r²SCAN0 is meant for wide gaps. In our tests, those that it put under 5 eV were 0.8 eV too wide on average."]}, "run_times": {"this_calculation": ["The learned potential PET-MAD, first guess at the structure, which DFT may not use (72 atoms): 17 s on 4 vCPUs (AMD EPYC).", "r²SCAN single point, 3 runs (72 atoms): from 20 s (4 k-points) to 38 s (30 k-points) on 16 vCPUs (AMD EPYC), summing to 86 s.", "r²SCAN relaxation, 2 runs (72 atoms): 48 s (30 k-points, 2 steps) and 90 s (9 k-points, 10 steps) on 16 vCPUs.", "r²SCAN0 relaxation (72 atoms, 4 k-points, 8 steps): 3.6 min on 32 vCPUs (AMD EPYC).", "r²SCAN single point with band energies, 2 runs (72 atoms, 9 k-points): 37 s (bands at 13 k-points) and 74 s (bands at 32 k-points) on 16 vCPUs (AMD EPYC).", "r²SCAN0 single point with band energies (72 atoms, 4 k-points, bands at 1 k-point): 70 s on 32 vCPUs (AMD EPYC).", "Together these used 4.1 vCPU-hours."]}}